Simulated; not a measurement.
{"what": "The passage of one Kr atom from the gas through graphene with a ten-atom hole (two fused rings) whose 8 rim atoms each carry one H.", "series": ["Gases through graphene with a ten-atom hole (two fused rings) whose 8 rim atoms each carry one H (the gas changes)", "Kr through openings in graphene (the opening changes)", "Kr through sheets with a ten-atom hole (two fused rings) whose 8 rim atoms each carry one H (the sheet changes)"], "method": "Plane-wave PAW DFT in VASP 6.6.1, with Gaussian smearing of 0.05 eV, and a correction of the energy for the cell's dipole. Structures, and every value that names no other method, are from r²SCAN+rVV10 on a shifted 2×2 k-mesh, at its own lattice constant. Structures, paths and vibrations are on quicker settings (450 eV, coarser grids and softer datasets), and the values under energies are single points at 500 eV. At each minimum and top the next lower total moment was tried too. So was the next higher, if the free guest and the empty sheet have that much, if moments were opposed, or if the gap for turning a spin was under 1.2 eV. Where a low-lying state had two or more unpaired electrons on separate atoms, one start with those opposed was tried as well. The values of HSE06+D3(BJ), rev-vdW-DF2, RPBE+D3(0) are single points at those structures, from r²SCAN+rVV10's lowest spin state and any of another total within 0.4 eV, and not their own minima or saddles. D3 is added by the library dftd3, with no three-body term. Each value under energies includes the change that r²SCAN+rVV10 gave on a shifted 4×4 k-mesh. The periodic cell is neutral, with one guest, and the sheet free-standing, with no substrate or field. Spin is collinear, with no spin–orbit coupling. Energies are static, with no zero-point or thermal terms, except where they say so.", "search": "The learned potential PET-MAD-S 1.6 proposed the structures. It relaxed the gas from 36 random places and turns within the sheet, each at a fixed height and within 3.3 Å of the defect's middle, and from ten above it. From 2 of the lowest of those in which the gas and the sheet stayed whole, it pulled the gas out to both sides, which gave 2 whole ways through. r²SCAN+rVV10 followed the lowest from end to end, by our own optimiser: each image was relaxed across the path, with a spring to its proposed place, and the saddles of any highest humps were then converged with no spring. A saddle's order was tested only in the gas's own vibrations. Minima were relaxed in r²SCAN+rVV10 with every atom free and the cell fixed. No way was tried on which the gas comes out in pieces or changes atoms with the sheet, and reactions weren't searched for, so a lower route or minimum may exist.", "lab_check": "This kind missed four of its five marks against measurements, in r²SCAN+rVV10, one of them only for want of two rates. The barriers out of bilayer silica's cage for Ar, Kr and Xe are 1% under, 11% over and 22% over those that we infer from release temperatures on Ru (Zhong et al., Adv. Funct. Mater. 29, 1806583), so their rise from Ar to Xe is 57% too steep. Ten wells on graphene are 19% deeper in all than values scaled from graphite's, and neon's twice as deep. Three wells' heights are within 4%. Of twelve measured limits on rates through perfect sheets, ten are met, and for two we have no rate. We found no measured barrier for a known vacancy, boundary or hole, so those are unchecked.", "known_errors": "The search can miss a lower path or minimum. Eight random cases were searched again, harder and from another seed: seven gave the same within 2 meV, and one a top 16% higher. In cells 1.8 times as large, three cases on graphene and h-BN had tops and wells within 7%. The other functionals are at the main one's lattice constant, so part of their spread is strain. In graphene and h-BN, RPBE gains about 0.8 eV for each Å by which the sheet's bonds lengthen in all, which can be most of a low barrier, and rev-vdW-DF2 a third of that. On the chalcogenides that turns the relaxations' noise into up to 0.01 eV, or all of helium's well. ", "definitions": "Energies count from the free, relaxed gas and the empty sheet, unless they say otherwise. The path runs from above the sheet to below it. A height is that of the gas's centre of mass over the sheet's middle plane, as that lies about the opening. A well is a minimum in which the gas is whole, and none of its atoms lies within 1.2 times their covalent radii's sum of one of the sheet's. A minimum that fails that test counts as bonded, but for a noble gas's. The energy that is simply called the well's is that of the lowest before the path's first hump, or where the faces are alike, of any deeper one after its last, whose mirror image would come first. One within the opening is any between the first and last humps, and can lie outside the sheet. The contacts are the shortest, and the tightest for the atoms' covalent radii, and needn't be whole shells. An element's widening is the mean move, away from the gas and within the sheet's plane, of its atom that is nearest to the gas and any up to 0.3 Å further.", "empty_sheet": {"cell": "C86H8", "lattice_constant_A": 2.456, "faces_are_alike": true, "widest_straight_channel_radius_to_the_nuclei_A": 2.15, "buckling_A": 0.02, "cell_moment_muB": 0, "about": "This is the lowest form that was found from starts near the plain cut. One whose atoms have hopped to other sites could be lower.", "largest_move_as_the_opening_relaxed_A": 0.33}, "free_gas": {"moment_muB": 0}, "energies": {"top_over_the_free_gas_eV": {"r²SCAN+rVV10": 0.43, "HSE06+D3(BJ)": 0.54, "rev-vdW-DF2": 0.34, "RPBE+D3(0)": 0.11}, "well_over_the_free_gas_eV": {"r²SCAN+rVV10": -0.148, "HSE06+D3(BJ)": -0.157, "rev-vdW-DF2": -0.129, "RPBE+D3(0)": -0.141}, "top_over_the_well_eV": {"r²SCAN+rVV10": 0.57, "HSE06+D3(BJ)": 0.7, "rev-vdW-DF2": 0.47, "RPBE+D3(0)": 0.25}}, "agreement": {"top_over_the_free_gas": "The 4 functionals span 0.43 eV (100% of r²SCAN+rVV10's value), and agree on the sign.", "well_over_the_free_gas": "The 4 functionals span 0.028 eV (19% of r²SCAN+rVV10's value), and agree on the sign.", "note": "At the top the sheet's bonds are 0.51 Å longer in all than when it is empty. By a fit across our cases, that alone lowers RPBE+D3(0)'s value by about 0.4 eV, as the sheet isn't at its own lattice constant, so the spread here isn't that of the fully relaxed methods."}, "the_gas's_vibrations_per_cm": {"about": "Harmonic, with the sheet held still, and negative where imaginary. Those under about 100 are within the noise.", "at_the_top": [84, 123], "along_the_path": 13}, "what_zero_point_energy_would_add_to_the_top_eV": 0.013, "rates": {"about": "Passages a second through one opening, from the gas at 1 bar, by harmonic transition-state theory with no tunnelling: the prefactor times exp(−top/kT). The prefactor has the ideal gas's free energy, and its vibrations and zero-point energy, free and at the top, with the sheet held still and soft or imaginary modes taken as at least 50 cm⁻¹. It counts one saddle, however many alike there are, and assumes that the opening is empty, so it's rough, by a factor of ten or more. A method whose rate would exceed that at which the gas arrives at the channel is left out.", "at_25_C": {"the_gas's_entropy_J_per_mol_K": 164, "log10_of_arrivals_per_s": 8.4, "log10_of_the_prefactor_per_s": 5.9, "log10_of_the_rate_per_s": {"r²SCAN+rVV10": -1.4, "HSE06+D3(BJ)": -3.2, "rev-vdW-DF2": 0.2, "RPBE+D3(0)": 4.1}, "spread_in_decades": 7.3}, "at_400_C": {"the_gas's_entropy_J_per_mol_K": 181, "log10_of_arrivals_per_s": 8.2, "log10_of_the_prefactor_per_s": 6.1, "log10_of_the_rate_per_s": {"r²SCAN+rVV10": 2.9, "HSE06+D3(BJ)": 2.1, "rev-vdW-DF2": 3.6, "RPBE+D3(0)": 5.3}, "spread_in_decades": 3.2}}, "well_before_the_top": {"height_A": 2.32, "from_the_axis_A": 0.03, "closest_contacts_A": ["Kr to H 3.21", "Kr to H 3.21", "Kr to H 3.23", "Kr to H 3.23", "Kr to C 3.91", "Kr to C 3.91"], "bader_charge_e": 0.01, "largest_move_of_a_sheet_atom_A": 0.13, "cell_moment_muB": 0}, "top_of_the_path": {"height_A": 0.0, "from_the_axis_A": 0.0, "closest_contacts_A": ["Kr to H 2.59", "Kr to H 2.59", "Kr to H 2.59", "Kr to H 2.59", "Kr to C 3.34", "Kr to C 3.34"], "bader_charge_e": 0.01, "widening_A": {"H": 0.14, "C": 0.08}, "largest_move_of_a_sheet_atom_A": 1.21, "cell_moment_muB": 0, "energy_of_deforming_the_sheet_alone_eV": 0.28}, "path": {"about": "In r²SCAN+rVV10 on the quicker settings and the coarser mesh, with the smearing's entropy. Here energies count from the first image, in which the gas is already near the sheet, at about -0.11 eV from the free gas. The images include the saddles that were climbed. The others are only roughly relaxed, on springs, and can lie a few per cent over those. Of two humps that mirror each other only one was climbed.", "images_height_A": [3.01, 2.48, 1.94, 1.5, 0.99, 0.49, 0.0, -0.51, -1.02, -1.52, -1.96, -2.47, -3.01], "images_eV": [0.0, -0.03, -0.02, 0.07, 0.26, 0.44, 0.51, 0.43, 0.25, 0.07, -0.02, -0.03, 0.0], "saddles": [{"height_A": 0.0, "eV": 0.51}]}, "structures": {"about": "Cartesian positions in Å, from r²SCAN+rVV10, of the guest and then of 30 of the sheet's atoms about its way.", "cell": [[14.736, 8.508, 0.0], [-14.736, 8.508, 0.0], [0.0, 0.0, 14.0]], "empty": ["C 3.09 -1.78 -0.01", "C 3.11 -0.38 -0.01", "C 4.28 0.34 -0.01", "C -3.09 1.78 0.01", "C -1.88 2.50 0.01", "C -1.85 3.88 0.00", "C -0.60 4.61 0.00", "C 0.62 3.96 0.00", "C 3.12 2.51 0.00", "C 4.29 1.79 0.00", "C 1.84 4.62 0.00", "C 3.09 3.90 0.00", "C -3.09 -3.90 0.00", "C -1.84 -4.62 0.00", "C -0.62 -3.96 0.00", "C 0.60 -4.61 0.00", "C 1.85 -3.88 0.00", "C 1.88 -2.50 -0.01", "C -4.29 -1.79 0.00", "C -3.12 -2.51 0.00", "C -4.28 -0.34 0.01", "C -3.11 0.38 0.01", "H -0.62 -2.88 0.00", "H -2.19 -1.97 0.01", "H -2.14 -0.12 0.01", "H -0.97 1.91 0.01", "H 0.62 2.88 0.00", "H 2.19 1.97 0.00", "H 2.14 0.12 -0.01", "H 0.97 -1.91 -0.01"], "well_before_the_top": ["Kr 0.02 0.02 2.28", "C 3.09 -1.78 -0.06", "C 3.11 -0.38 -0.08", "C 4.28 0.34 -0.03", "C -3.09 1.78 -0.06", "C -1.89 2.50 -0.08", "C -1.85 3.88 -0.03", "C -0.60 4.61 -0.01", "C 0.62 3.96 0.01", "C 3.12 2.51 0.01", "C 4.29 1.79 -0.01", "C 1.84 4.62 0.02", "C 3.09 3.90 0.02", "C -3.09 -3.90 0.02", "C -1.84 -4.62 0.02", "C -0.62 -3.96 0.01", "C 0.60 -4.61 0.00", "C 1.85 -3.88 -0.03", "C 1.89 -2.50 -0.08", "C -4.29 -1.79 -0.01", "C -3.12 -2.51 0.01", "C -4.28 -0.34 -0.03", "C -3.11 0.38 -0.08", "H -0.62 -2.88 0.03", "H -2.19 -1.97 0.03", "H -2.15 -0.12 -0.12", "H -0.97 1.92 -0.12", "H 0.62 2.88 0.02", "H 2.19 1.97 0.03", "H 2.15 0.12 -0.12", "H 0.97 -1.92 -0.12"], "top_of_the_path": ["Kr 0.00 0.00 0.00", "C 3.14 -1.81 -0.81", "C 3.19 -0.40 -0.91", "C 4.32 0.33 -0.59", "C -3.14 1.81 0.81", "C -1.95 2.56 0.91", "C -1.87 3.90 0.59", "C -0.61 4.61 0.41", "C 0.60 3.94 0.30", "C 3.11 2.49 -0.29", "C 4.30 1.78 -0.40", "C 1.82 4.60 0.10", "C 3.07 3.88 -0.09", "C -3.07 -3.88 0.08", "C -1.82 -4.60 -0.10", "C -0.60 -3.94 -0.30", "C 0.61 -4.61 -0.41", "C 1.87 -3.90 -0.59", "C 1.95 -2.56 -0.91", "C -4.30 -1.78 0.40", "C -3.11 -2.49 0.29", "C -4.32 -0.33 0.59", "C -3.19 0.40 0.91", "H -0.60 -2.86 -0.36", "H -2.18 -1.95 0.35", "H -2.29 -0.12 1.21", "H -1.05 2.04 1.21", "H 0.60 2.86 0.36", "H 2.18 1.95 -0.35", "H 2.29 0.11 -1.21", "H 1.05 -2.04 -1.21"]}, "run_times": ["r²SCAN+rVV10 relaxations of the perfect sheet's unit in VASP, at eight lattice constants (2 atoms): 292 s on 8 vCPUs (AMD EPYC).", "starting structures, relaxed by the learned potential PET-MAD-S 1.6, 2 runs (94 atoms): 113 to 251 s each on 4 vCPUs (AMD EPYC).", "r²SCAN+rVV10 relaxation in VASP, with any trials of other spin states, 8 runs (94 to 95 atoms): 1,647 to 9,699 s each on 16 vCPUs (AMD EPYC, Intel Xeon).", "a search for resting places and paths, by the learned potential PET-MAD-S 1.6 (95 atoms): 330 s on 8 vCPUs (Intel Xeon).", "r²SCAN+rVV10 relaxation of one image across its path, in VASP, 13 runs (95 atoms): 431 to 2,738 s each on 16 vCPUs (AMD EPYC, Intel Xeon).", "r²SCAN+rVV10 search for a saddle in VASP, with the guest's vibrations and any trials of other spin states there (95 atoms): 1,984 s on 16 vCPUs (AMD EPYC).", "single points in VASP, with any trials of other spin states, by r²SCAN+rVV10, rev-vdW-DF2, RPBE+D3(0), 3 runs (94 to 95 atoms): 7,300 to 10,741 s each on 16 vCPUs (AMD EPYC, Intel Xeon).", "single points in VASP, with any trials of other spin states, by r²SCAN+rVV10, HSE06+D3(BJ), 3 runs (94 to 95 atoms): 3,467 to 3,896 s each on 32 vCPUs (AMD EPYC, Intel Xeon).", "single points in VASP, with any trials of other spin states, by r²SCAN+rVV10 (94 atoms): 2,681 s on 16 vCPUs (AMD EPYC).", "single points in VASP, with any trials of other spin states, by r²SCAN+rVV10, rev-vdW-DF2, RPBE+D3(0) (1 atoms): 164 s on 8 vCPUs (AMD EPYC).", "single points in VASP, with any trials of other spin states, by r²SCAN+rVV10, HSE06+D3(BJ) (1 atoms): 122 s on 8 vCPUs (Intel Xeon).", "single points in VASP, with any trials of other spin states, by r²SCAN+rVV10 (1 atoms): 73 s on 8 vCPUs (AMD EPYC)."]}